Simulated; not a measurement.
{"series": "Core levels of the products of the adsorption of MeSH on the metals, nitrides and oxides that meet in selective deposition", "what_changes": "the surface", "about": "These values are gathered from the members' own records, and the series may have further members that aren't given here. A pair of members is compared in the methods that have both. The methods disagree on it if two put it in opposite orders, each by more than any stated margin, and it's otherwise too close to tell if one is within that margin. Signs are counted likewise. A percentage is null where the mean size is within the margin. Agreement between methods doesn't show that they're right.", "quantities": [{"quantity": "S 2p3/2 binding energy from the Fermi level, in eV", "methods_and_checks": ["Plane-wave PAW DFT in VASP 6.6.1, as the difference of total energies with and without a core hole, corrected on a surface for the hole's periodic images. Each functional takes the same structure, which r²SCAN+rVV10 in our DFT code relaxed, mostly from a learned potential's proposal. Each element's binding energies are tied to one measured line, so the functionals' agreement on their size shows little, and it's their changes between members that test them. The runs have a frozen core, and on our test molecules r²SCAN's 2p shifts of Al, Si, P and S were on average 6 to 7% larger than all-electron PySCF's, by up to 0.6 eV, and some metals' were off by as large a share or more. A small shift whose initial- and final-state parts nearly cancel can be off by a larger one. A member with unlike atoms of an element gives the sort that its note names. Unless the quantity names an element, that atom can be of another element from one member to the next, as the one that binds comes first. Outside metals each face has its own zero, its vacuum level, so a change of binding energy between faces includes that of their potentials, and spectra wouldn't show it as it stands. Members can differ in their site and coverage, and their own records have the known errors."], "members": [{"member": "bare Co(0001)", "note": "2p3/2 of S in CH3S, bonded to C, and to 3 Co of the surface; its sort is unchecked against measurements", "r²SCAN": 162.32, "RPBE": 162.34, "PBEsol": 162.42}, {"member": "bare Ru(0001)", "note": "2p3/2 of S in CH3S, bonded to C, and to 3 Ru of the surface; its sort is unchecked against measurements", "r²SCAN": 162.88, "RPBE": 162.92, "PBEsol": 163.0}, {"member": "bare Mo(110)", "note": "2p3/2 of S in CH3S, bonded to C, and to 3 Mo of the surface; its sort is unchecked against measurements", "r²SCAN": 162.86, "RPBE": 162.88, "PBEsol": 162.96}, {"member": "Mo(110), with half a layer of O in threefold hollows (2×1)", "note": "2p3/2 of S in CH3S, bonded to C, and to 3 Mo of the surface; its sort is unchecked against measurements", "r²SCAN": 162.29, "RPBE": 162.37, "PBEsol": 162.45}, {"member": "bare W(110)", "note": "2p3/2 of S in CH3S, bonded to C, and to 3 W of the surface; its sort is unchecked against measurements", "r²SCAN": 163.04, "RPBE": 163.07, "PBEsol": 163.13}], "agreement": {"margin": 0.1, "all methods": {"on_each_member's_sign": {"agree": 5, "disagree": 0}, "on_each_pair's_order": {"agree": 8, "disagree": 0, "too_close_to_tell": 2}}, "RPBE against r²SCAN": {"on_each_member's_sign": {"agree": 5, "disagree": 0}, "on_each_pair's_order": {"agree": 8, "disagree": 0, "too_close_to_tell": 2}, "mean_difference": 0.038, "mean_absolute_difference_as_percent_of_the_mean_size": 0.0, "mean_absolute_difference_in_changes_between_members_as_percent_of_their_mean_size": 6.8}, "PBEsol against r²SCAN": {"on_each_member's_sign": {"agree": 5, "disagree": 0}, "on_each_pair's_order": {"agree": 8, "disagree": 0, "too_close_to_tell": 2}, "mean_difference": 0.114, "mean_absolute_difference_as_percent_of_the_mean_size": 0.1, "mean_absolute_difference_in_changes_between_members_as_percent_of_their_mean_size": 7.8}}}, {"quantity": "shift from free MeSH's S bonded to H and C, in eV", "methods_and_checks": ["Plane-wave PAW DFT in VASP 6.6.1, as the difference of total energies with and without a core hole, corrected on a surface for the hole's periodic images. Each functional takes the same structure, which r²SCAN+rVV10 in our DFT code relaxed, mostly from a learned potential's proposal. Each element's binding energies are tied to one measured line, so the functionals' agreement on their size shows little, and it's their changes between members that test them. The runs have a frozen core, and on our test molecules r²SCAN's 2p shifts of Al, Si, P and S were on average 6 to 7% larger than all-electron PySCF's, by up to 0.6 eV, and some metals' were off by as large a share or more. A small shift whose initial- and final-state parts nearly cancel can be off by a larger one. A member with unlike atoms of an element gives the sort that its note names. Unless the quantity names an element, that atom can be of another element from one member to the next, as the one that binds comes first. Outside metals each face has its own zero, its vacuum level, so a change of binding energy between faces includes that of their potentials, and spectra wouldn't show it as it stands. Members can differ in their site and coverage, and their own records have the known errors."], "members": [{"member": "bare Co(0001)", "note": "2p3/2 of S in CH3S, bonded to C, and to 3 Co of the surface; counted from free MeSH's S bonded to H and C; its sort is unchecked against measurements", "r²SCAN": -2.13, "RPBE": -2.33, "PBEsol": -1.98}, {"member": "bare Ru(0001)", "note": "2p3/2 of S in CH3S, bonded to C, and to 3 Ru of the surface; counted from free MeSH's S bonded to H and C; its sort is unchecked against measurements", "r²SCAN": -1.53, "RPBE": -1.66, "PBEsol": -1.33}, {"member": "bare Mo(110)", "note": "2p3/2 of S in CH3S, bonded to C, and to 3 Mo of the surface; counted from free MeSH's S bonded to H and C; its sort is unchecked against measurements", "r²SCAN": -1.97, "RPBE": -2.13, "PBEsol": -1.81}, {"member": "Mo(110), with half a layer of O in threefold hollows (2×1)", "note": "2p3/2 of S in CH3S, bonded to C, and to 3 Mo of the surface; counted from free MeSH's S bonded to H and C; its sort is unchecked against measurements", "r²SCAN": -2.07, "RPBE": -2.18, "PBEsol": -1.9}, {"member": "bare W(110)", "note": "2p3/2 of S in CH3S, bonded to C, and to 3 W of the surface; counted from free MeSH's S bonded to H and C; its sort is unchecked against measurements", "r²SCAN": -1.5, "RPBE": -1.7, "PBEsol": -1.46}], "agreement": {"margin": 0.1, "all methods": {"on_each_member's_sign": {"agree": 5, "disagree": 0}, "on_each_pair's_order": {"agree": 7, "disagree": 0, "too_close_to_tell": 3}}, "RPBE against r²SCAN": {"on_each_member's_sign": {"agree": 5, "disagree": 0}, "on_each_pair's_order": {"agree": 7, "disagree": 0, "too_close_to_tell": 3}, "mean_difference": -0.16, "mean_absolute_difference_as_percent_of_the_mean_size": 8.7, "mean_absolute_difference_in_changes_between_members_as_percent_of_their_mean_size": 13.9}, "PBEsol against r²SCAN": {"on_each_member's_sign": {"agree": 5, "disagree": 0}, "on_each_pair's_order": {"agree": 7, "disagree": 0, "too_close_to_tell": 3}, "mean_difference": 0.144, "mean_absolute_difference_as_percent_of_the_mean_size": 7.8, "mean_absolute_difference_in_changes_between_members_as_percent_of_their_mean_size": 18.9}}}, {"quantity": "C 1s binding energy from the Fermi level, in eV", "methods_and_checks": ["Plane-wave PAW DFT in VASP 6.6.1, as the difference of total energies with and without a core hole, corrected on a surface for the hole's periodic images. Each functional takes the same structure, which r²SCAN+rVV10 in our DFT code relaxed, mostly from a learned potential's proposal. Each element's binding energies are tied to one measured line, so the functionals' agreement on their size shows little, and it's their changes between members that test them. The runs have a frozen core, and on our test molecules r²SCAN's 2p shifts of Al, Si, P and S were on average 6 to 7% larger than all-electron PySCF's, by up to 0.6 eV, and some metals' were off by as large a share or more. A small shift whose initial- and final-state parts nearly cancel can be off by a larger one. A member with unlike atoms of an element gives the sort that its note names. Unless the quantity names an element, that atom can be of another element from one member to the next, as the one that binds comes first. Outside metals each face has its own zero, its vacuum level, so a change of binding energy between faces includes that of their potentials, and spectra wouldn't show it as it stands. Members can differ in their site and coverage, and their own records have the known errors."], "members": [{"member": "bare Co(0001)", "note": "1s of C in CH3S, bonded to 3 H and S; its sort is unchecked against measurements", "r²SCAN": 284.95, "RPBE": 284.79, "PBEsol": 284.77}, {"member": "bare Ru(0001)", "note": "1s of C in CH3S, bonded to 3 H and S; its sort is unchecked against measurements", "r²SCAN": 284.88, "RPBE": 284.89, "PBEsol": 284.85}, {"member": "bare Mo(110)", "note": "1s of C in CH3S, bonded to 3 H and S; its sort is unchecked against measurements", "r²SCAN": 284.9, "RPBE": 284.89, "PBEsol": 284.89}, {"member": "Mo(110), with half a layer of O in threefold hollows (2×1)", "note": "1s of C in CH3S, bonded to 3 H and S; its sort is unchecked against measurements", "r²SCAN": 284.55, "RPBE": 284.56, "PBEsol": 284.54}, {"member": "bare W(110)", "note": "1s of C in CH3S, bonded to 3 H and S; its sort is unchecked against measurements", "r²SCAN": 284.84, "RPBE": 284.85, "PBEsol": 284.85}], "agreement": {"margin": 0.1, "all methods": {"on_each_member's_sign": {"agree": 5, "disagree": 0}, "on_each_pair's_order": {"agree": 4, "disagree": 0, "too_close_to_tell": 6}}, "RPBE against r²SCAN": {"on_each_member's_sign": {"agree": 5, "disagree": 0}, "on_each_pair's_order": {"agree": 4, "disagree": 0, "too_close_to_tell": 6}, "mean_difference": -0.028, "mean_absolute_difference_as_percent_of_the_mean_size": 0.0, "mean_absolute_difference_in_changes_between_members_as_percent_of_their_mean_size": 41.9}, "PBEsol against r²SCAN": {"on_each_member's_sign": {"agree": 5, "disagree": 0}, "on_each_pair's_order": {"agree": 4, "disagree": 0, "too_close_to_tell": 6}, "mean_difference": -0.044, "mean_absolute_difference_as_percent_of_the_mean_size": 0.0, "mean_absolute_difference_in_changes_between_members_as_percent_of_their_mean_size": 46.5}}}, {"quantity": "shift from free MeSH's C bonded to 3 H and S, in eV", "methods_and_checks": ["Plane-wave PAW DFT in VASP 6.6.1, as the difference of total energies with and without a core hole, corrected on a surface for the hole's periodic images. Each functional takes the same structure, which r²SCAN+rVV10 in our DFT code relaxed, mostly from a learned potential's proposal. Each element's binding energies are tied to one measured line, so the functionals' agreement on their size shows little, and it's their changes between members that test them. The runs have a frozen core, and on our test molecules r²SCAN's 2p shifts of Al, Si, P and S were on average 6 to 7% larger than all-electron PySCF's, by up to 0.6 eV, and some metals' were off by as large a share or more. A small shift whose initial- and final-state parts nearly cancel can be off by a larger one. A member with unlike atoms of an element gives the sort that its note names. Unless the quantity names an element, that atom can be of another element from one member to the next, as the one that binds comes first. Outside metals each face has its own zero, its vacuum level, so a change of binding energy between faces includes that of their potentials, and spectra wouldn't show it as it stands. Members can differ in their site and coverage, and their own records have the known errors."], "members": [{"member": "bare Co(0001)", "note": "1s of C in CH3S, bonded to 3 H and S; counted from free MeSH's C bonded to 3 H and S; its sort is unchecked against measurements", "r²SCAN": -1.64, "RPBE": -1.97, "PBEsol": -1.73}, {"member": "bare Ru(0001)", "note": "1s of C in CH3S, bonded to 3 H and S; counted from free MeSH's C bonded to 3 H and S; its sort is unchecked against measurements", "r²SCAN": -1.68, "RPBE": -1.79, "PBEsol": -1.58}, {"member": "bare Mo(110)", "note": "1s of C in CH3S, bonded to 3 H and S; counted from free MeSH's C bonded to 3 H and S; its sort is unchecked against measurements", "r²SCAN": -2.06, "RPBE": -2.2, "PBEsol": -1.97}, {"member": "Mo(110), with half a layer of O in threefold hollows (2×1)", "note": "1s of C in CH3S, bonded to 3 H and S; counted from free MeSH's C bonded to 3 H and S; its sort is unchecked against measurements", "r²SCAN": -1.96, "RPBE": -2.07, "PBEsol": -1.91}, {"member": "bare W(110)", "note": "1s of C in CH3S, bonded to 3 H and S; counted from free MeSH's C bonded to 3 H and S; its sort is unchecked against measurements", "r²SCAN": -1.84, "RPBE": -2.01, "PBEsol": -1.84}], "agreement": {"margin": 0.1, "all methods": {"on_each_member's_sign": {"agree": 5, "disagree": 0}, "on_each_pair's_order": {"agree": 5, "disagree": 0, "too_close_to_tell": 5}}, "RPBE against r²SCAN": {"on_each_member's_sign": {"agree": 5, "disagree": 0}, "on_each_pair's_order": {"agree": 5, "disagree": 0, "too_close_to_tell": 5}, "mean_difference": -0.172, "mean_absolute_difference_as_percent_of_the_mean_size": 9.4, "mean_absolute_difference_in_changes_between_members_as_percent_of_their_mean_size": 44.6}, "PBEsol against r²SCAN": {"on_each_member's_sign": {"agree": 5, "disagree": 0}, "on_each_pair's_order": {"agree": 7, "disagree": 0, "too_close_to_tell": 3}, "mean_difference": 0.03, "mean_absolute_difference_as_percent_of_the_mean_size": 3.6, "mean_absolute_difference_in_changes_between_members_as_percent_of_their_mean_size": 42.0}}}, {"quantity": "shift from the substrate's own line, of a surface atom that the species has changed, in eV", "methods_and_checks": ["Plane-wave PAW DFT in VASP 6.6.1, as the difference of total energies with and without a core hole, corrected on a surface for the hole's periodic images. Each functional takes the same structure, which r²SCAN+rVV10 in our DFT code relaxed, mostly from a learned potential's proposal. Each element's binding energies are tied to one measured line, so the functionals' agreement on their size shows little, and it's their changes between members that test them. The runs have a frozen core, and on our test molecules r²SCAN's 2p shifts of Al, Si, P and S were on average 6 to 7% larger than all-electron PySCF's, by up to 0.6 eV, and some metals' were off by as large a share or more. A small shift whose initial- and final-state parts nearly cancel can be off by a larger one. A member with unlike atoms of an element gives the sort that its note names. Unless the quantity names an element, that atom can be of another element from one member to the next, as the one that binds comes first. Outside metals each face has its own zero, its vacuum level, so a change of binding energy between faces includes that of their potentials, and spectra wouldn't show it as it stands. Members can differ in their site and coverage, and their own records have the known errors."], "members": [{"member": "bare Co(0001)", "note": "2p3/2 of surface Co bonded to 9 Co, and to S of the species; its own record has a doubt; its sort is unchecked against measurements", "r²SCAN": -0.11, "RPBE": -0.13, "PBEsol": -0.14}, {"member": "bare Ru(0001)", "note": "3d5/2 of surface Ru bonded to 9 Ru, and to S of the species; its sort is unchecked against measurements", "r²SCAN": -0.27, "RPBE": -0.27, "PBEsol": -0.26}, {"member": "bare Mo(110)", "note": "3d5/2 of surface Mo bonded to 10 Mo, and to S of the species; its sort is unchecked against measurements", "r²SCAN": -0.17, "RPBE": -0.19, "PBEsol": -0.19}, {"member": "Mo(110), with half a layer of O in threefold hollows (2×1)", "note": "3d5/2 of surface Mo bonded to O and 10 Mo, and to S of the species; its sort is unchecked against measurements", "r²SCAN": 0.22, "RPBE": 0.17, "PBEsol": 0.16}, {"member": "bare W(110)", "note": "4f7/2 of surface W bonded to 10 W, and to S of the species; its sort is unchecked against measurements", "r²SCAN": -0.21, "RPBE": -0.21, "PBEsol": -0.2}], "agreement": {"margin": 0.1, "all methods": {"on_each_member's_sign": {"agree": 5, "disagree": 0}, "on_each_pair's_order": {"agree": 5, "disagree": 0, "too_close_to_tell": 5}}, "RPBE against r²SCAN": {"on_each_member's_sign": {"agree": 5, "disagree": 0}, "on_each_pair's_order": {"agree": 5, "disagree": 0, "too_close_to_tell": 5}, "mean_difference": -0.018, "mean_absolute_difference_as_percent_of_the_mean_size": 9.2, "mean_absolute_difference_in_changes_between_members_as_percent_of_their_mean_size": 11.1}, "PBEsol against r²SCAN": {"on_each_member's_sign": {"agree": 5, "disagree": 0}, "on_each_pair's_order": {"agree": 5, "disagree": 0, "too_close_to_tell": 5}, "mean_difference": -0.018, "mean_absolute_difference_as_percent_of_the_mean_size": 13.3, "mean_absolute_difference_in_changes_between_members_as_percent_of_their_mean_size": 16.7}}}]}